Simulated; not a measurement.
{"formula": "La8P3OS4", "space_group": "R-3m", "property": "Bader charges", "method": {"name": "r²SCAN+rVV10, with Bader's analysis of the density", "program": "our DFT code", "known_error": "In our tests on over 100 crystals, our DFT code's and VASP's mean charges of an element differed by 0.01 e in the median, and by about 0.3 e at most, in perchlorates, where our DFT code's match a calculation with all the electrons."}, "notes": ["A Bader charge is not an oxidation state: in a salt it's usually smaller, and in an alloy it also counts how the atoms share the space.", "Our own script averages the atoms' charges, and gives any maximum of the density on a bond between two like atoms of a non-metal or metalloid to those atoms.", "Electrons between the atoms, as in an electride, count as an atom's unless the density has a maximum there."], "values": {"mean_charges_e": {"La": 1.62, "P": -1.84, "O": -1.48, "S": -1.49}, "mean_basin_volumes_Å3": {"La": 22.4, "P": 30.2, "O": 17.6, "S": 28.5}}, "structure": {"cell": {"a": 8.263, "c": 20.391}, "sites": [["La", "6c", 0, 0, 0.249], ["La", "18h", 0.1602, 0.8398, 0.5786], ["P", "9d", 0.5, 0, 0.5], ["O", "3b", 0, 0, 0.5], ["S", "3a", 0, 0, 0], ["S", "9e", 0.5, 0, 0]], "relaxed_in": "r²SCAN+rVV10", "starting_structure": "a calculated one from the Alexandria database"}, "ground_state": {"method": "r²SCAN+rVV10", "program": "our DFT code", "energy_above_hull_meV_per_atom": 65, "magnetic_order": "none"}, "run_times": {"this_property": ["Our DFT code, r²SCAN+rVV10 single point with Bader charges (16 atoms, 8×8×8 k-mesh): 19 s on 16 vCPUs (AMD EPYC)."]}}